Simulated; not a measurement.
{"formula": "RbKSiTeS2", "space_group": "C2/m", "property": "refractive index and optical absorption", "method": {"name": "r²SCAN+rVV10 by independent particles, moved to HSE06's gap, without excitons, local fields, phonons or spin–orbit coupling", "program": "dft", "known_error": "In our tests on 54 crystals with direct gaps over 1.2 eV, it missed the refractive index measured below the gap by 3% on average, while Abbe numbers were about a quarter too high, and absorption near the edge was often only half the measured."}, "notes": ["If p, d or f levels of Te form a band edge, spin–orbit coupling mixes them, which can brighten a weak or forbidden transition, though not one that parity forbids, and can shrink the spread between polarisations.", "The onsets share the error of HSE06's gap. In our tests on 150 semiconductors to which it gave 1 to 4 eV, HSE06 missed the measured gap by 0.3 eV on average, and was up to about 1 eV too narrow in ionic ones.", "Coordinates of k are in the reciprocal axes of the conventional cell.", "The remaining notes are on the crystal's structure and ground state.", "The gap in r²SCAN+rVV10 is typically 20 to 30% too narrow, by our tests."], "caution": "Some of these results are doubtful; see the notes after them.", "structure": {"cell": {"a": 14.197, "b": 7.051, "c": 9.83, "beta": 127.95}, "sites": [["Rb", "4i", 0.167, 0, 0.7817], ["K", "4i", 0.4067, 0, 0.6541], ["Si", "4i", 0.1139, 0, 0.1797], ["Te", "4i", 0.3094, 0, 0.2386], ["S", "4g", 0, 0.2297, 0], ["S", "4i", 0.1219, 0, 0.3969]], "relaxed_in": "r²SCAN+rVV10", "starting_structure": "a calculated one from the Open Quantum Materials Database"}, "values": {"refractive_index_at_long_wavelengths": 1.99, "electronic_permittivity": 3.96, "refractive_index_at_589_nm": 2.07, "refractive_index_at_589_nm_by_polarisation": {"along b": 1.95, "at 23° from c": 2.06, "at 15° from a": 2.19}, "birefringence_at_long_wavelengths": 0.197, "birefringence_at_589_nm": 0.248, "abbe_number": 17, "onset_of_direct_absorption_at_1_per_μm_eV": 3.29, "onset_above_band_gap_eV": 0.23, "onset_of_direct_absorption_at_10_per_μm_eV": 4.14, "direct_absorption_at_589_nm_per_μm": 0, "efficiency_of_an_ideal_solar_cell_0.5_μm_thick_by_direct_absorption_percent": 1.9}, "ground_state": {"method": "r²SCAN+rVV10", "program": "dft", "energy_above_hull_meV_per_atom": 27, "magnetic_order": "none"}, "notes_on_the_results": {"notes": ["Every transition is moved up by 0.59 eV, which makes the least direct gap 3.09 eV, as in HSE06. The band gap in HSE06 is 3.06 eV, and without phonons nothing is absorbed between the two.", "The transition across r²SCAN+rVV10's least direct gap, at the zone-boundary point k = (1, 0, −0.5), is weak: its Kane energy 2|p|²/m is 0.03 eV, as a mean over polarisations. The first transition at that point whose mean Kane energy is 1 eV or more lies 0.96 eV higher.", "Some polarisation reaches 1 per μm at 3.27 eV, and at 3.76 eV all of them do, a spread of 0.49 eV. The first polarisation lies at 16° from a and the last along b, 90° apart.", "Up to 10 eV, the mean ε₂, smoothed by 0.1 eV, has peaks of 4.3 at 5.5 eV, 5.9 at 7.1 eV and 8.2 at 7.9 eV.", "Sunlight (AM1.5G) offers 1.5 mA/cm² above the band gap of 3.06 eV, of which a film 500 nm thick on a mirror, with no reflection at its front, absorbs 0.7. With only the radiative loss of a perfect absorber with that gap, a film's efficiency would be 1.9%.", "Spin–orbit coupling, which is left out, narrows the least direct gap by 0.14 eV, and may move the onsets by as much."]}, "run_times": {"this_property": ["HSE06 single point with band energies (12 atoms, 30 k-points, bands at 5 k-points): 25 s on 16 vCPUs (Intel Xeon).", "r²SCAN+rVV10 single point with independent-particle optics (12 atoms, 45 k-points, 118 bands, k·p interpolation between the k-points): 54 s on 4 vCPUs (Intel Xeon).", "r²SCAN+rVV10 single point with independent-particle optics (12 atoms, 45 k-points, 1 k-point for the optics, 28 empty bands): 29 s on 4 vCPUs (Intel Xeon).", "Together these used 12 vCPU-minutes."]}}